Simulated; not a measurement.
{"formula": "Cd(O2)Cl2", "space_group": "C2/m", "property": "relaxed structure and formation energy", "method": {"name": "r²SCAN+rVV10", "program": "dft", "known_error": "On layered crystals in our tests, it missed measured formation enthalpies by 0.08 eV per atom and volumes by 1.9% on average. Its competing phases and elements may have used any of our builds. Put on one zero, their energies agreed within 0.13 meV per atom in nine of ten, but about one magnetic run in fifty ended in another state."}, "notes": ["The hull is built from a list of measured and predicted phases of these elements, in the same method. Most of those were relaxed by a learned potential and then loosely by DFT, which in a few left the potential's cell as it was.", "The formation energy is relative to hcp Cd, Cl₂ molecules and O₂ molecules.", "Our list of phases has no other structure of this formula, so none was compared.", "Its gap is called direct or indirect in the zone of the magnetic cell, which is twice as large as the crystal's primitive cell and folds its bands.", "Where the moments lie on non-metals, the gap in r²SCAN+rVV10 can be far narrower than a hybrid functional's.", "r²SCAN+rVV10 can choose the wrong magnetic order, or give one to a crystal that really has none."], "structure": {"cell": {"a": 6.645, "b": 3.824, "c": 8.503, "beta": 97.4}, "sites": [["Cd", "2a", 0, 0, 0], ["Cl", "4i", 0.3612, 0, 0.1705], ["O", "4i", 0.0801, 0, 0.4737]], "relaxed_in": "r²SCAN+rVV10", "before_relaxation": {"source": "a calculated one from the Alexandria database", "space_group": "C2/m", "cell": {"a": 6.772, "b": 3.902, "c": 10.018, "beta": 92.53}, "sites": [["Cd", "2a", 0, 0, 0], ["Cl", "4i", 0.3428, 0, 0.1439], ["O", "4i", 0.0527, 0, 0.4514]]}}, "values": {"formation_energy_eV_per_atom": -0.878, "energy_above_hull_meV_per_atom": 6, "cohesive_energy_eV_per_atom": 2.81, "band_gap_eV": 3.07, "gap_is_direct": false, "least_direct_gap_eV": 3.16, "density_g_per_cm3": 3.34, "volume_Å3_per_atom": 21.43, "magnetic_order": "antiferromagnetic", "kind_of_order_is_decided_in_this_method": true, "net_moment_μB_per_formula_unit": 0.0, "dimensions_of_bonding": 2, "is_polar": false, "nearest_neighbours_Å": {"O–O": 1.21, "Cd–Cl": 2.64}, "neighbours": {"Cd": "6 Cl at 2.64 Å [CdCl₆ octahedron, angles 87 to 93°]", "Cl": "3 Cd at 2.64 Å", "O": "1 O at 1.21 Å"}, "shortest_distances_of_other_pairs_Å": {"Cd–Cd": 3.82}, "lowest_mixture_of_other_formulas": [{"formula": "CdCl2", "space_group": "R-3m", "share_of_atoms": 0.6, "formation_energy_eV_per_atom": -1.429, "structure_is_from": "the Materials Project"}, {"formula": "O2", "space_group": "C2/m", "share_of_atoms": 0.4, "formation_energy_eV_per_atom": -0.068, "structure_is_from": "the Materials Project"}], "energy_above_that_mixture_meV_per_atom": 6}, "notes_on_the_results": {"notes": ["DFT reaches this structure both by itself and after a learned potential has taken the relaxation's first steps. No distortion of lower symmetry was looked for, except any that an order of spins or orbitals brings, so the crystal may be unstable against one.", "Through its 6 Cl, Cd shares edges with 6 Cd. That count leaves out O.", "The strongest bonds, judged by their lengths, form layers and separate O₂ groups, and the shortest contact between those is O–O at 2.95 Å. That joins two of one kind of part, and not parts of different kinds."]}, "run_times": {"relaxation_and_ground_state": ["The learned potential PET-MAD, first guess at the structure, which DFT may not use (5 atoms): 13 s on 4 vCPUs (Intel Xeon).", "r²SCAN+rVV10 single point, 19 runs: from 4 s (5 atoms, 50 k-points, light settings) to 16 s (20 atoms, 16 k-points, spin-polarised, light settings) on 4 vCPUs, summing to 2.2 min.", "r²SCAN+rVV10 single point, 3 runs (10 atoms, spin-polarised, light settings): from 4 s (72 k-points) to 6 s (96 k-points) on 16 vCPUs (Intel Xeon), summing to 15 s.", "r²SCAN+rVV10 relaxation, 6 runs (spin-polarised): from 3 s (5 atoms, 100 k-points, 2 steps) to 18 s (10 atoms, 200 k-points, 7 steps) on 16 vCPUs, summing to 51 s.", "r²SCAN+rVV10 relaxation, 2 runs (5 atoms, 50 k-points, spin-polarised): 7 s (2 steps) and 22 s (11 steps) on 4 vCPUs (Intel Xeon).", "r²SCAN+rVV10 single point with band energies, 2 runs (10 atoms, 200 k-points, spin-polarised): 5 s (bands at 23 k-points) and 10 s (bands at 90 k-points) on 16 vCPUs (AMD EPYC).", "Together these used 33 vCPU-minutes."]}}